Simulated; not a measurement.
{"formula": "K7SrY2B15O30", "space_group": "R32", "property": "effective masses", "method": {"name": "r²SCAN without spin–orbit coupling or phonons, as the bare bands' conductivity masses, averaged over each edge's carriers at 300 K", "program": "The DFT code and BoltzTraP2 26.3.1", "known_error": "We have no test on bands as narrow as its holes', whose masses depend strongly on the functional, and whose real carriers often hop as small polarons, while in our tests the electrons' masses of 12 semiconductors were 8% off HSE06's."}, "notes": ["A carrier's mass is the harmonic mean over directions.", "The distance to the next band is the least at one k-point, among the states within 0.1 eV of the edge.", "Coordinates of k are in the reciprocal axes of the conventional cell.", "The remaining notes are on the crystal's structure and ground state.", "The gap in r²SCAN is typically 20 to 30% too narrow, by our tests."], "values": {"electron_mass_mₑ": 0.64, "electron_masses_by_direction_mₑ": {"in the ab plane": 0.65, "along c": 0.62}, "electron_density_of_states_mass_mₑ": 0.63, "effective_density_of_conduction_states_at_300_K_per_cm3": 1.2e+19, "conduction_bottom_at": "Γ", "distance_to_the_next_conduction_band_eV": 0.97, "hole_mass_mₑ": 4.6, "hole_masses_by_direction_mₑ": {"in the ab plane": 4.5, "along c": 4.9}, "hole_density_of_states_mass_mₑ": 13, "effective_density_of_valence_states_at_300_K_per_cm3": 1.2e+21, "valence_top_at": "zone-boundary point k = (0.5, 0.5, 0)", "distance_to_the_next_valence_band_eV": 0.0}, "structure": {"cell": {"a": 13.114, "c": 15.404}, "sites": [["K", "3a", 0, 0, 0], ["K", "9d", 0.4875, 0, 0], ["K", "9e", 0.4641, 0, 0.5], ["Sr", "3b", 0, 0, 0.5], ["Y", "6c", 0, 0, 0.2735], ["B", "9d", 0.7473, 0, 0], ["B", "18f", 0.0799, 0.548, 0.2821], ["B", "18f", 0.0987, 0.871, 0.1326], ["O", "18f", 0.0035, 0.8148, 0.0776], ["O", "18f", 0.0062, 0.476, 0.2155], ["O", "18f", 0.0369, 0.5985, 0.3391], ["O", "18f", 0.0429, 0.1442, 0.6223], ["O", "18f", 0.0609, 0.1639, 0.1983]], "relaxed_in": "r²SCAN", "starting_structure": "a measured one from the Crystallography Open Database"}, "ground_state": {"method": "r²SCAN", "program": "dft", "energy_above_hull_meV_per_atom": 1, "magnetic_order": "none"}, "run_times": {"this_property": ["r²SCAN single point with band energies, 5 runs (55 atoms, 3×3×3 k-mesh): from 26 s (bands at 16 k-points) to 4.3 min (bands at 320 k-points) on 16 vCPUs (AMD EPYC), summing to 14 min.", "BoltzTraP2, band interpolation and Boltzmann transport (55 atoms, 11 bands, 354 irreducible k-points): 4 s on 4 vCPUs (AMD EPYC).", "Together these used 3.8 vCPU-hours."]}}